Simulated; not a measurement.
{"formula": "Fr2NiCrS4", "space_group": "P-1", "property": "magnetic ordering temperature, exchange couplings and magnons", "method": {"name": "r²SCAN linear response, with a classical Monte Carlo", "program": "The DFT code and UppASD 6.0.2"}, "notes": ["These values belong to the calculated collinear order, which may well not be the real one, and another order would have others.", "The spins are turned slightly, with all the electrons free to relax, and the energy is mapped on E = −Σ J e·e over pairs of unit vectors, so a positive J favours parallel spins.", "The model leaves out anisotropy, which can hold a collinear order against a small gain.", "The Curie–Weiss temperature is much rougher than an ordering temperature, and can have the wrong sign where couplings compete.", "A coupling's neighbours are the number of such pairs that an atom of its first site has, on average.", "An element's sites are numbered as they come in the structure.", "The values leave out spin–orbit coupling.", "The remaining notes are on the crystal's structure and ground state.", "Nearly all the compounds of Fr from which the hull is built are copies of like elements' compounds, so a missing competing phase is likelier than usual.", "r²SCAN's large moments can open a gap in a chalcogenide or pnictide of Fe, Co or Ni that is really a metal, as FeSe is, though a real gap may also be over twice as wide.", "r²SCAN+rVV10 can choose the wrong magnetic order, or give one to a crystal that really has none."], "caution": "Some of these results are doubtful; see the notes after them.", "structure": {"cell": {"a": 7.424, "b": 10.804, "c": 12.691, "alpha": 99.77, "beta": 94.67, "gamma": 107.6}, "sites": [["Fr", "2i", 0.0245, 0.2748, 0.0982], ["Fr", "2i", 0.15, 0.9072, 0.6031], ["Fr", "2i", 0.3485, 0.6073, 0.3981], ["Fr", "2i", 0.4731, 0.2229, 0.8928], ["Ni", "2i", 0.1975, 0.4513, 0.7506], ["Ni", "2i", 0.3221, 0.0769, 0.2489], ["Cr", "2i", 0.0624, 0.813, 0.2511], ["Cr", "2i", 0.4379, 0.6874, 0.7514], ["S", "2i", 0.0306, 0.9557, 0.1542], ["S", "2i", 0.0471, 0.6216, 0.1548], ["S", "2i", 0.1649, 0.2479, 0.6515], ["S", "2i", 0.1646, 0.5929, 0.653], ["S", "2i", 0.3377, 0.2675, 0.3465], ["S", "2i", 0.3386, 0.923, 0.3479], ["S", "2i", 0.4506, 0.873, 0.8502], ["S", "2i", 0.4744, 0.5511, 0.8499]], "relaxed_in": "r²SCAN+rVV10", "starting_structure": "a guess, made by putting other elements into another crystal's structure, with its cell estimated from like compounds, by learned potentials and a fit to DFT's volumes"}, "values": {"neel_temperature_K": null, "mean_field_temperature_K": null, "curie_weiss_temperature_K": -203, "model_keeps_the_order": false, "magnon_bandwidth_meV": null, "mean_spins_with_what_they_induce_μB": {"Ni2": 1.39, "Ni1": 1.39, "Cr1": 1.98, "Cr2": 0.81}, "chief_couplings": [{"pair": "Ni1–Cr2", "distance_Å": 2.63, "neighbours": 1, "spins": "opposed", "J_meV": -131.6}, {"pair": "Ni2–Cr2", "distance_Å": 2.63, "neighbours": 1, "spins": "opposed", "J_meV": -132.1}, {"pair": "Ni1–Cr1", "distance_Å": 2.92, "neighbours": 1, "spins": "opposed", "J_meV": 6.7}, {"pair": "Ni2–Cr1", "distance_Å": 2.92, "neighbours": 1, "spins": "opposed", "J_meV": 6.8}, {"pair": "Ni2–Ni1", "distance_Å": 5.26, "neighbours": 1, "spins": "parallel", "J_meV": -23.5}, {"pair": "Cr1–Cr2", "distance_Å": 5.55, "neighbours": 2, "spins": "parallel", "J_meV": 13.8}, {"pair": "Cr1–Cr2", "distance_Å": 7.22, "neighbours": 3, "spins": "opposed", "J_meV": 2.9}]}, "ground_state": {"method": "r²SCAN+rVV10", "program": "dft", "energy_above_hull_meV_per_atom": 36, "magnetic_order": "antiferromagnetic", "kind_of_order_is_decided_in_this_method": null}, "notes_on_the_results": {"notes": ["In this calculation it is an insulator, with a gap of 0.17 eV. That is judged on a k-mesh, between whose points so narrow a gap may close. The moments on S5 (0.13 μB), S3 (0.12 μB), S6 (0.12 μB), S4 (0.13 μB), S2 (0.11 μB), S7 (0.13 μB), S1 (0.11 μB) and S8 (0.13 μB) count as induced, and not as spins. Induced moments are by Hirshfeld's partitioning.", "All of one atom's couplings add up to: Ni2 +105, Ni1 +104, Cr1 +5.09, Cr2 +280 meV. In such a sum each counts as positive where it favours this order. The model fades them out between 7 and 14 Å, and each sum is of the faded ones, though the chief couplings are given whole. In the model, parallel spins lie 118 meV per spin above this order, with the structure held.", "Cooled in UppASD, the model ends in another collinear order, 3.8 meV per spin below this order. That gain is 5.8% of the cooled state's energy. In that state the Cr1–Cr2 pairs at 7.22 Å that are opposed in this order have a mean cosine of +1.00, and the Ni1–Cr1 pairs at 8.16 Å that are parallel in this order have a mean cosine of −1.00.", "In a classical Monte Carlo (UppASD) the cooled state orders at 58 K, against 688 K in mean field. Since that state isn't the collinear order that was calculated, neither of its temperatures is given as a value. Many other orders have almost the same energy, and the order in which the simulated sample began may only be frozen in, so the Monte Carlo's figure is an upper bound.", "The response is on a k-mesh of 40 points, with a smearing of 0.05 eV. The DFT code warned that this smearing is too wide for a gap on that mesh, so the couplings may be far from those at 0 K.", "With the same couplings, quantum spins that all had one S would have mean-field and Curie–Weiss temperatures (S + 1)/S times as large as these classical ones. But the model's moments differ in size, and if the real spins do too, no such factor holds.", "For Cr, Mn, Fe and Ni, r²SCAN's couplings are usually too strong (judging by Alaei et al., arXiv:2504.15764). Classical spins order too low, which partly hides that in the temperature.", "The remaining notes are on the crystal's structure and ground state.", "Whether the kind of order is decided isn't given, since it didn't pass our checks.", "The crystal's relaxation began in space group Fddd with 16 atoms in the primitive cell, and didn't keep that symmetry.", "The ground state's band edges weren't searched for again with spin–orbit coupling, so its gap with that may be too wide."]}, "run_times": {"this_property": ["r²SCAN single point (32 atoms, 16 k-points, spin-polarised, light settings): 6.8 min on 16 vCPUs (Intel Xeon).", "r²SCAN single point with exchange couplings (32 atoms, 40 k-points, spin-polarised): 23 min on 16 vCPUs (Intel Xeon).", "UppASD, classical Heisenberg Monte Carlo temperature scan with the model's ground state (8 spins and 379 couplings per cell, supercells of some thousands of spins): 3.0 min on 2 vCPUs (AMD EPYC).", "Together these used 7.9 vCPU-hours."]}}